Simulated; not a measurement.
{"formula": "SnO", "space_group": "Pmn2_1", "property": "Bader charges", "method": {"name": "r²SCAN+rVV10, with Bader's analysis of the density", "program": "our DFT code", "known_error": "In our tests on over 100 crystals, our DFT code's and VASP's mean charges of an element differed by 0.01 e in the median, and by about 0.3 e at most, in perchlorates, where our DFT code's match a calculation with all the electrons."}, "notes": ["A Bader charge is not an oxidation state: in a salt it's usually smaller, and in an alloy it also counts how the atoms share the space.", "Our own script averages the atoms' charges, and gives any maximum of the density on a bond between two like atoms of a non-metal or metalloid to those atoms.", "The values leave out spin–orbit coupling.", "The remaining notes are on the crystal's structure and ground state.", "A real form can lie above another if it is made at high pressure or temperature. DFT can also misrank two forms, as r²SCAN puts rutile above anatase, and hcp Co above bcc.", "The gap in r²SCAN+rVV10 is typically 20 to 30% too narrow, by our tests."], "caution": "The crystal's structure or ground state is in some doubt; see the notes after the results.", "structure": {"cell": {"a": 3.303, "b": 5.757, "c": 4}, "sites": [["Sn", "2a", 0, 0.2295, 0], ["O", "2a", 0, 0.8935, 0.2154]], "relaxed_in": "r²SCAN+rVV10", "starting_structure": "a calculated one from the Materials Project"}, "values": {"mean_charges_e": {"Sn": 1.32, "O": -1.32}, "mean_basin_volumes_Å3": {"Sn": 24.0, "O": 14.1}}, "ground_state": {"method": "r²SCAN+rVV10", "program": "our DFT code", "energy_above_hull_meV_per_atom": 130, "magnetic_order": "none"}, "notes_on_the_results": {"notes": ["The remaining notes are on the crystal's structure and ground state.", "Another structure of this formula, a measured one (COD 1100021) in space group P4/nmm, lies 91 meV per atom below the crystal."]}, "run_times": {"this_property": ["Our DFT code, r²SCAN+rVV10 single point with Bader charges (4 atoms, 490 k-points): 6 s on 4 vCPUs (AMD EPYC)."]}}